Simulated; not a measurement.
{"material": "amorphous SiO₂/largely crystalline HfO₂ with an oxide layer of Bi", "family": "dipole layers between amorphous silica and largely crystalline hafnia", "design": {"dopant": "Bi", "codopant": null, "share": 50}, "added_cations_1e14_per_cm2": {"Bi": 7.26}, "method": "Learned potentials made this structure. NEP89 quenched the two films, and PET-MAD relaxed them, and then, with every mass set to 25 u, melted the middle of the stack at 5000 K, held it at 3200 K for 4.5 ps, cooled it to 1400 K in 9 ps and then to 100 K, and relaxed it. r²SCAN at 500 eV (PAW, Γ point, dipole correction) then relaxed it for up to 12 steps, towards 0.12 eV/Å. Atoms tagged 0 stayed where the potentials put them, and those tagged 2 moved as one body. The undoped stacks' and crystalline oxides' values were calculated beforehand in the DFT code, with the same PAW files. A threshold shift is the vacuum step of a blank, which is the same stack with a layer of HfO₂, less this stack's.", "check_against_measurements": "This method missed its check: for six elements, differences between mean shifts were 0.32 V off, where 0.25 was allowed and predicting no change gives 0.44. That supports a large change's direction, and not its size. The other quantities are unchecked. No measured shift was compared for Bi.", "limits": "There is no silicon channel, gate metal or fixed charge, and the layer was put at the interface by hand. The potentials have no explicit long-range electrostatics. PET-MAD's energies favour large dipoles more than r²SCAN's do, so it probably exaggerates differences between layers. The slab's free faces can set its gap. The melt's height is fixed by an assumed volume for each oxide, which the added thickness mostly repeats.", "note": "This is one small glass. Its step scatters from glass to glass by 0.6 to 1.2 V, depending on the layer, so only the mean of many is a prediction. A state's shares are as the DFT code divides it among the atoms, and another division would give other shares.", "zero_of_the_shifts": "The blank only adds HfO₂ to HfO₂, which should shift nothing, yet its vacuum step lies 0.26 ± 0.05 V from that of the stack with no layer, for an unknown cause. So the zero of these shifts is unsure by about that much, and those from the blank were mostly more negative than the measured ones.", "threshold_shift_of_all_cells_V": {"mean": -0.673, "standard_error": 0.064, "cells": 128, "mean_from_the_stack_with_no_layer": -0.408}, "r2SCAN": {"vacuum_step_hafnia_less_silica_eV": -0.587, "slab_gap_eV": 2.993, "highest_filled_state_shares": {"Si": 0.0, "O": 0.94, "Hf": 0.05, "Bi": 0.01}, "lowest_empty_state_shares": {"Si": 0.01, "O": 0.42, "Hf": 0.03, "Bi": 0.54}, "threshold_shift_V": -0.953, "largest_force_left_eV_per_angstrom": 0.102, "dopants": {"Bi": {"effective_coordination_number": 3.53, "oxygen_bond_angstrom": 2.175, "share_of_its_oxygens_on_Si": 0.32, "share_of_its_oxygens_on_Hf": 0.55}}, "Si_O_Si_bridges": 44, "oxygens_on_one_Si": 8, "O_O_bonds": 0}, "structure_from_the_learned_potentials": {"cell_angstrom": [10.5, 10.5, 30.0], "elements": "Si O Si O O O O Si Si Si O Si Si O O O O O Si O O O Si Si O O Si O O Si Si O Si O O O O O Si O O Si O O O O O Si Si O O O O Si Si O O O O O O Si Si O O O O Si O Si O O O Hf Hf O Hf Hf O Hf Hf O O O O O O O O O Hf Hf Hf O O O O O O O Hf Hf Hf Hf O O O O Hf O O O Hf O O Hf O O O O O Hf O O O O O Hf O O O O Hf O Hf Hf Hf Hf O O O O O Hf Bi O O Bi O O O Bi O Bi O Bi O O Bi Bi O O O Bi", "tags": "11111001000011011001110101010110000100111000010100101100000111001011101122211121121121111122211112121112121211111212221211212212111211111211122111111111111111111111", "positions_angstrom": [[6.528, 6.741, 9.828], [6.216, 8.354, 13.735], [1.425, 3.914, 10.832], [3.812, 8.345, 12.813], [7.111, 0.161, 9.703], [4.228, 0.771, 6.093], [3.615, 0.023, 8.448], [10.168, 6.194, 10.201], [8.544, 1.323, 6.209], [1.654, 8.799, 6.714], [7.317, 7.693, 6.191], [6.32, 3.353, 6.246], [7.688, 4.479, 11.126], [7.317, 3.38, 9.981], [10.498, 6.438, 8.635], [6.457, 5.588, 11.014], [8.839, 5.321, 10.366], [3.289, 8.769, 6.544], [4.272, 9.977, 7.063], [7.305, 7.961, 10.576], [9.76, 0.342, 9.971], [8.116, 7.602, 15.366], [1.027, 1.058, 5.925], [5.879, 3.043, 9.306], [3.034, 5.487, 8.11], [5.372, 1.871, 10.365], [7.544, 6.204, 6.833], [9.899, 7.617, 10.971], [8.376, 9.32, 8.074], [5.047, 9.354, 13.201], [6.369, 0.738, 10.997], [3.107, 3.1, 7.22], [0.102, 6.146, 7.055], [7.594, 2.522, 5.661], [7.888, 10.376, 5.794], [7.94, 3.904, 12.598], [9.104, 5.886, 6.526], [1.35, 9.315, 8.255], [0.341, 1.136, 10.872], [8.575, 9.314, 12.526], [0.708, 5.345, 11.083], [2.081, 4.222, 7.755], [1.308, 1.248, 7.53], [0.946, 4.78, 6.747], [2.177, 1.953, 5.146], [0.283, 2.734, 11.082], [8.712, 1.345, 7.854], [8.482, 7.931, 11.707], [7.343, 9.203, 6.794], [6.665, 4.953, 6.253], [5.488, 10.194, 11.87], [1.139, 9.95, 5.666], [2.572, 3.691, 11.97], [3.996, 5.689, 9.369], [8.544, 0.18, 8.978], [5.803, 9.532, 7.185], [6.145, 2.661, 7.724], [0.892, 7.412, 6.405], [7.179, 6.339, 8.412], [7.632, 1.176, 11.949], [1.614, 3.708, 9.226], [8.808, 0.382, 12.761], [2.012, 0.276, 8.642], [4.918, 3.121, 5.409], [3.106, 5.951, 10.662], [10.025, 1.533, 5.565], [1.75, 0.714, 10.185], [7.19, 7.096, 14.144], [4.838, 4.27, 9.416], [3.613, 2.255, 5.919], [4.999, 6.984, 9.353], [8.175, 6.833, 12.858], [1.935, 9.688, 23.004], [8.941, 8.016, 24.135], [0.202, 5.58, 22.526], [1.875, 9.861, 19.064], [8.956, 2.683, 21.895], [8.81, 2.531, 17.817], [8.95, 4.59, 23.032], [3.624, 5.738, 18.634], [5.252, 7.952, 20.314], [7.192, 6.771, 24.263], [7.779, 6.097, 20.574], [7.167, 1.036, 21.675], [5.439, 1.624, 23.709], [3.774, 6.101, 16.432], [1.813, 7.029, 18.631], [6.285, 5.804, 14.451], [0.177, 6.336, 20.51], [5.336, 1.967, 19.851], [3.682, 0.289, 23.542], [7.183, 0.288, 23.553], [5.438, 8.025, 24.128], [4.259, 7.764, 18.441], [3.776, 1.138, 21.736], [4.439, 4.029, 17.735], [0.198, 8.994, 20.808], [3.694, 9.211, 24.845], [1.894, 4.539, 18.044], [8.942, 1.62, 23.725], [0.192, 0.437, 19.788], [5.418, 2.225, 17.844], [3.592, 0.365, 19.827], [3.702, 5.583, 22.525], [3.385, 6.332, 20.592], [1.94, 1.624, 23.707], [6.407, 6.245, 17.077], [1.93, 7.118, 22.328], [7.334, 5.488, 18.68], [5.428, 9.903, 19.362], [0.203, 3.674, 21.468], [5.541, 5.919, 19.552], [1.949, 2.681, 21.891], [5.452, 4.597, 23.022], [6.93, 3.723, 17.722], [0.181, 0.286, 23.552], [5.432, 7.117, 22.322], [3.691, 6.769, 24.266], [8.921, 1.824, 19.892], [0.187, 9.206, 24.853], [0.059, 1.355, 17.841], [7.253, 0.219, 19.791], [7.181, 9.209, 24.853], [9.03, 3.259, 15.958], [1.951, 4.594, 23.023], [0.192, 6.766, 24.272], [7.189, 3.62, 21.483], [7.206, 5.581, 22.524], [3.743, 0.991, 17.774], [3.959, 4.263, 14.683], [0.134, 6.264, 16.557], [5.44, 9.689, 22.993], [5.541, 4.72, 16.046], [3.587, 9.014, 20.851], [0.308, 5.613, 18.536], [8.973, 7.897, 20.417], [5.423, 2.692, 21.893], [1.938, 8.02, 24.133], [1.933, 1.696, 20.076], [7.221, 1.165, 17.914], [0.091, 1.126, 21.734], [8.944, 7.113, 22.327], [8.935, 9.684, 23.007], [1.885, 7.968, 20.389], [9.594, 8.065, 16.692], [10.406, 0.6, 12.343], [3.686, 3.688, 21.46], [1.898, 0.538, 16.759], [7.137, 8.722, 20.655], [2.449, 2.052, 15.322], [8.965, 9.756, 19.232], [1.955, 8.286, 13.746], [4.606, 10.338, 14.4], [9.453, 3.073, 13.98], [8.781, 1.054, 14.223], [4.585, 8.12, 16.437], [2.227, 6.217, 13.802], [2.569, 8.66, 15.717], [4.234, 2.043, 14.179], [3.85, 5.382, 12.549], [8.909, 7.046, 18.446], [9.226, 4.335, 18.661], [5.578, 2.562, 15.751], [2.086, 4.793, 15.687]]}, "structure_after_r2SCAN": {"cell_angstrom": [10.5, 10.5, 30.0], "elements": "Si O Si O O O O Si Si Si O Si Si O O O O O Si O O O Si Si O O Si O O Si Si O Si O O O O O Si O O Si O O O O O Si Si O O O O Si Si O O O O O O Si Si O O O O Si O Si O O O Hf Hf O Hf Hf O Hf Hf O O O O O O O O O Hf Hf Hf O O O O O O O Hf Hf Hf Hf O O O O Hf O O O Hf O O Hf O O O O O Hf O O O O O Hf O O O O Hf O Hf Hf Hf Hf O O O O O Hf Bi O O Bi O O O Bi O Bi O Bi O O Bi Bi O O O Bi", "tags": "11111001000011011001110101010110000100111000010100101100000111001011101122211121121121111122211112121112121211111212221211212212111211111211122111111111111111111111", "positions_angstrom": [[6.508, 6.756, 9.817], [5.918, 8.342, 13.58], [1.392, 3.928, 10.817], [3.531, 8.485, 12.654], [7.112, 0.179, 9.695], [4.228, 0.771, 6.093], [3.615, 0.023, 8.448], [10.132, 6.209, 10.199], [8.544, 1.323, 6.209], [1.654, 8.799, 6.714], [7.317, 7.693, 6.191], [6.32, 3.353, 6.246], [7.655, 4.501, 11.097], [7.308, 3.394, 9.958], [10.498, 6.438, 8.635], [6.426, 5.604, 10.998], [8.8, 5.343, 10.334], [3.289, 8.769, 6.544], [4.272, 9.977, 7.063], [7.278, 7.982, 10.562], [9.767, 0.322, 9.956], [7.718, 7.735, 15.338], [1.027, 1.058, 5.925], [5.866, 3.063, 9.296], [3.034, 5.487, 8.11], [5.356, 1.892, 10.336], [7.544, 6.204, 6.833], [9.849, 7.606, 11.015], [8.376, 9.32, 8.074], [4.814, 9.431, 13.075], [6.333, 0.747, 10.972], [3.107, 3.1, 7.22], [0.102, 6.146, 7.055], [7.594, 2.522, 5.661], [7.888, 10.376, 5.794], [7.91, 3.924, 12.562], [9.104, 5.886, 6.526], [1.35, 9.315, 8.255], [0.325, 1.14, 10.858], [8.549, 9.316, 12.557], [0.654, 5.345, 11.078], [2.081, 4.222, 7.755], [1.308, 1.248, 7.53], [0.946, 4.78, 6.747], [2.177, 1.953, 5.146], [0.261, 2.735, 11.065], [8.712, 1.345, 7.854], [8.416, 7.938, 11.729], [7.343, 9.203, 6.794], [6.665, 4.953, 6.253], [5.393, 10.211, 11.767], [1.139, 9.95, 5.666], [2.538, 3.766, 11.954], [3.986, 5.704, 9.366], [8.544, 0.18, 8.978], [5.803, 9.532, 7.185], [6.145, 2.661, 7.724], [0.892, 7.412, 6.405], [7.179, 6.339, 8.412], [7.587, 1.162, 11.955], [1.596, 3.706, 9.215], [8.782, 0.391, 12.76], [2.012, 0.276, 8.642], [4.918, 3.121, 5.409], [3.03, 5.986, 10.6], [10.025, 1.533, 5.565], [1.747, 0.72, 10.186], [6.919, 7.143, 14.073], [4.831, 4.291, 9.402], [3.613, 2.255, 5.919], [4.983, 7.002, 9.342], [8.023, 6.872, 12.882], [1.376, 9.904, 22.859], [8.382, 8.233, 23.989], [-0.357, 5.796, 22.381], [1.326, 10.075, 18.918], [8.396, 2.903, 21.76], [8.269, 2.716, 17.692], [8.392, 4.807, 22.886], [3.125, 5.94, 18.496], [4.701, 8.174, 20.186], [6.633, 6.988, 24.117], [7.253, 6.309, 20.419], [6.613, 1.258, 21.534], [4.88, 1.841, 23.564], [3.32, 6.303, 16.298], [1.252, 7.251, 18.468], [6.033, 5.824, 14.357], [-0.352, 6.543, 20.375], [4.779, 2.171, 19.726], [3.123, 0.505, 23.396], [6.624, 0.505, 23.408], [4.88, 8.241, 23.983], [3.72, 7.981, 18.313], [3.211, 1.366, 21.597], [3.932, 4.227, 17.602], [-0.348, 9.211, 20.672], [3.135, 9.427, 24.699], [1.416, 4.726, 17.956], [8.383, 1.837, 23.579], [-0.36, 0.651, 19.656], [4.857, 2.414, 17.718], [3.037, 0.581, 19.698], [3.143, 5.8, 22.379], [2.846, 6.562, 20.439], [1.382, 1.841, 23.561], [5.867, 6.487, 16.953], [1.371, 7.334, 22.182], [6.829, 5.713, 18.536], [4.875, 10.116, 19.217], [-0.357, 3.897, 21.315], [5.02, 6.125, 19.412], [1.39, 2.898, 21.755], [4.893, 4.814, 22.876], [6.41, 3.948, 17.55], [-0.378, 0.503, 23.406], [4.873, 7.333, 22.177], [3.132, 6.986, 24.12], [8.37, 2.035, 19.754], [-0.372, 9.423, 24.708], [-0.485, 1.54, 17.705], [6.703, 0.428, 19.659], [6.622, 9.426, 24.708], [8.525, 3.372, 15.81], [1.392, 4.811, 22.878], [-0.367, 6.982, 24.126], [6.628, 3.842, 21.335], [6.648, 5.797, 22.379], [3.189, 1.181, 17.635], [3.553, 4.41, 14.584], [-0.31, 6.356, 16.414], [4.882, 9.906, 22.847], [5.119, 4.867, 15.934], [3.032, 9.235, 20.714], [-0.184, 5.767, 18.434], [8.435, 8.112, 20.274], [4.863, 2.91, 21.757], [1.379, 8.236, 23.988], [1.375, 1.912, 19.932], [6.669, 1.38, 17.8], [-0.466, 1.354, 21.593], [8.385, 7.33, 22.181], [8.376, 9.9, 22.862], [1.336, 8.178, 20.24], [9.26, 8.211, 16.571], [10.386, 0.589, 12.32], [3.127, 3.913, 21.311], [1.347, 0.69, 16.632], [6.59, 8.932, 20.51], [1.942, 2.161, 15.156], [8.416, 9.964, 19.09], [1.648, 8.483, 13.554], [4.368, 10.441, 14.24], [9.337, 3.14, 13.984], [8.79, 1.062, 14.22], [4.19, 8.325, 16.343], [1.915, 6.41, 13.679], [2.182, 8.876, 15.539], [3.762, 2.161, 14.064], [3.659, 5.601, 12.571], [8.446, 7.244, 18.302], [8.7, 4.53, 18.503], [5.082, 2.688, 15.654], [1.666, 5.044, 15.569]]}, "run_times": ["melt and quench of 2 cells with the learned potential PET-MAD, 64 runs (164 atoms): 2,056 to 6,137 s each on 4 vCPUs (AMD EPYC, Intel Xeon).", "r²SCAN relaxation, 128 runs (164 atoms): 102 to 1,683 s each on 16 vCPUs (AMD EPYC, Intel Xeon).", "HSE06 single point, 4 runs (164 atoms): 392 to 1,036 s each on 16 vCPUs (AMD EPYC, Intel Xeon)."]}